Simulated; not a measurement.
{"formula": "AlVO4", "space_group": "P2/c", "property": "relaxed structure and formation energy", "method": {"name": "r²SCAN", "program": "dft", "known_error": "On oxides and halides in our tests, it missed measured formation enthalpies by 0.07 eV per atom and volumes by 1% on average. Its competing phases and elements may have used any of our builds. Put on one zero, their energies agreed within 0.13 meV per atom in nine of ten, but about one magnetic run in fifty ended in another state."}, "notes": ["The hull is built from a list of measured and predicted phases of these elements, in the same method. Most of those were relaxed by a learned potential and then loosely by DFT, which in a few left the potential's cell as it was.", "In our tests the cohesive energies of 22 transition metals missed by 0.4 eV per atom on average, and a compound carries its elements' errors in proportion.", "A label such as O1 counts that element's sites, in the structure's order.", "The formation energy is relative to fcc Al, bcc V and O₂ molecules.", "The gap in r²SCAN is typically 20 to 30% too narrow, by our tests."], "structure": {"cell": {"a": 4.346, "b": 5.354, "c": 4.693, "beta": 90.03}, "sites": [["Al", "2e", 0, 0.1626, 0.25], ["V", "2f", 0.5, 0.6771, 0.25], ["O", "4g", 0.2325, 0.1203, 0.5881], ["O", "4g", 0.2721, 0.3807, 0.0736]], "relaxed_in": "r²SCAN", "before_relaxation": {"source": "a guess, made by putting other elements into a known structure and scaling its cell", "space_group": "P2/c", "cell": {"a": 4.514, "b": 5.385, "c": 4.735, "beta": 92.61}, "sites": [["Al", "2e", 0, 0.1972, 0.25], ["V", "2f", 0.5, 0.6746, 0.25], ["O", "4g", 0.2503, 0.1245, 0.612], ["O", "4g", 0.2899, 0.4044, 0.047]]}}, "values": {"formation_energy_eV_per_atom": -2.795, "energy_above_hull_meV_per_atom": 63, "cohesive_energy_eV_per_atom": 6.07, "band_gap_eV": 1.79, "gap_is_direct": false, "least_direct_gap_eV": 1.83, "density_g_per_cm3": 4.32, "volume_Å3_per_atom": 9.1, "magnetic_order": "none", "dimensions_of_bonding": 3, "is_polar": false, "nearest_neighbours_Å": {"V–O": 1.76, "Al–O": 1.86}, "neighbours": {"Al": "6 O (2 at 1.86, 2 at 1.89 and 2 at 1.97 Å) [AlO₆ octahedron, angles 80 to 102°]", "V": "6 O (2 at 1.76, 2 at 1.84 and 2 at 2.05 Å) [VO₆ octahedron, uneven bonds, angles 78 to 104°]", "O1": "1 V at 1.76 Å and 2 Al at 1.89 and 1.97 Å", "O2": "2 V at 1.84 and 2.05 Å and 1 Al at 1.86 Å"}, "shortest_distances_of_other_pairs_Å": {"Al–Al": 2.92, "V–V": 3.02, "Al–V": 3.31}, "lowest_mixture_of_other_formulas": [{"formula": "V2O5", "space_group": "P4/n", "share_of_atoms": 0.583, "formation_energy_eV_per_atom": -2.478, "structure_is_from": "our own calculations"}, {"formula": "Al2O3", "space_group": "R-3c", "share_of_atoms": 0.417, "formation_energy_eV_per_atom": -3.308, "structure_is_from": "the Materials Project"}], "energy_above_that_mixture_meV_per_atom": 29}, "notes_on_the_results": {"notes": ["DFT reaches this structure both by itself and after a learned potential has taken the relaxation's first steps. No distortion of lower symmetry was looked for, except any that an order of spins or orbitals brings, so the crystal may be unstable against one.", "Through its 6 O, Al shares edges with 2 Al, and corners with 8 V. Through its 6 O, V shares edges with 2 V, and corners with 8 Al.", "The crystal lies 63 meV per atom above another structure of this formula, one from the Materials Project in space group P-1. That structure has a formation energy of −2.858 eV per atom and 11.8 Å³ per atom, and is listed with 36 atoms in its primitive cell. On its own mesh of k-points, that structure's gap is 3.5 eV in r²SCAN. The Materials Project or the COD lists a sample in that space group.", "The V₂O₅ in the mixture lies 12 meV per atom below a measured form, which is in space group Pmmn (COD 2020756).", "No moments survive from a start with parallel spins.", "The band gap is indirect, from Γ to the zone-boundary point k = (0, 0.5, 0). The least direct gap lies at the zone-boundary point k = (0, 0.5, 0). Here k is in the reciprocal axes of the conventional cell."]}, "run_times": {"relaxation_and_ground_state": ["The learned potential PET-OMat, first guess at the structure, which DFT may not use (12 atoms): 15 s on 4 vCPUs (AMD EPYC).", "r²SCAN single point, 3 runs (12 atoms): from 14 s (90 k-points, spin-polarised) to 18 s (360 k-points) on 4 vCPUs (AMD EPYC), summing to 46 s.", "r²SCAN relaxation, 2 runs (12 atoms, 7 steps): 12 s (90 k-points) and 12 s (54 k-points) on 4 vCPUs (AMD EPYC).", "r²SCAN single point with band energies (12 atoms, 90 k-points, bands at 187 k-points): 7 s on 16 vCPUs (AMD EPYC).", "r²SCAN single point with band energies, 2 runs (12 atoms, 90 k-points): 7 s (bands at 20 k-points) and 7 s (bands at 17 k-points) on 4 vCPUs (AMD EPYC).", "Together these used 8.5 vCPU-minutes."]}}